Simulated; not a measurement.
{"material": "amorphous Hf₀.₅Sr₀.₅O₁.₂₉N₀.₁₄ on GaN", "family": "amorphous insulators on GaN and silicon carbide", "design": {"channel": "GaN", "host": "Hf", "guest": "Sr", "share": 0.5, "nitrogen": 0.1}, "what": "one periodic stack of amorphous Hf₀.₅Sr₀.₅O₁.₂₉N₀.₁₄ and GaN(0001), with two interfaces", "formula": "Ga120Hf22Sr22H18N128O63", "method": "Quenched from the melt with the learned potential PET-MAD, and partly relaxed in r²SCAN with the channel's inner planes held. The barriers use this stack's line-up, HSE06 edges for the channel, and dielectric-dependent PBE0 edges for the vibrating glass. The channel is two mirrored halves, whose backs are capped with hydrogen and face each other across a gap.", "check_against_measurements": {"summary": "Barriers for holes were compared with 18 photoemission values from three groups, mostly of simple oxides on GaN. A change of insulator within one group's values was 0.63 eV off, against 1.03 eV for predicting no change, but among the metal oxides alone it was hardly better than predicting no change. Barriers for electrons failed the same check (1.6 eV off, no better than no change), and oxynitrides, the interface's own dipole and the other properties are unchecked.", "properties": {"barrier for holes": {"bar": "missed, with an error in a change of 0.63 eV, where 0.5 was allowed and predicting no change gives 1.03", "least_change_taken_as_resolved": "0.65 eV"}}, "failed": {"barrier for electrons": "an error in a change of 1.63 eV, against a bar of 0.50 and 1.60 for predicting no change"}}, "known_limit": "Against 12 measured cases on GaN and SiC, ten of this method's conduction edges were within about 0.8 eV, as often high as low. MgO's was about 3 eV too low, and that of an oxide of Al and Ti 1.5 eV too high. So a change in the barrier for electrons between insulators was no better than predicting none.", "caveats": ["By our own rule, a cell is partly crystallised if its cations' strongest Bragg peak is over half a perfect crystal's. Glassy ones have 0.15 to 0.4 of it, and some lie between.", "The hybrid's gaps of these glasses can miss those of real films by about 2 eV either way. Silica's is 9.9 eV against a measured 8.9 (Afanas'ev and Stesmans, 2000), and MgO's barriers on GaN are 2.3 eV for holes and 0.1 for electrons, against a measured 1.2 and 2.8 (Supardan and colleagues, 2019)."], "against_photoemission": "This very pair wasn't compared. In the check's HfO₂ on GaN, the barrier for holes is 0.31 eV above the median of 2 series of measurements (whose values span 1.3 eV). Nitrogen moves the valence edge, and this design may miss by another amount.", "quench_ps": 13.8, "partly_crystallised": false, "strongest_bragg_peak_of_the_cations": 0.2, "barriers_ev": {"electrons": 1.278, "holes": 0.287}, "r2scan_gap_at_one_k_point_ev": 0.067, "largest_force_left_ev_angstrom": 0.644, "structure_from_learned_potential": {"lattice_angstrom": [[9.567, 5.524, 0.0], [-9.567, 5.524, 0.0], [0.0, 0.0, 50.055]], "sites_fractional": [["Ga", 0.9944, 0.4886, 0.563], ["Ga", 0.1677, 0.8373, 0.5514], ["Ga", 0.9974, 0.0087, 0.56], ["Ga", 0.1761, 0.3356, 0.5619], ["Ga", 0.3297, 0.6682, 0.5626], ["Ga", 0.325, 0.1611, 0.5613], ["Ga", 0.496, 0.4967, 0.553], ["Ga", 0.6623, 0.8255, 0.5609], ["Ga", 0.5065, 0.0021, 0.564], ["Ga", 0.659, 0.3431, 0.5645], ["Ga", 0.8372, 0.6679, 0.5618], ["Ga", 0.8317, 0.1665, 0.5522], ["N", 0.1597, 0.6629, 0.5488], ["N", 0.3405, 0.0016, 0.5479], ["N", 0.165, 0.1668, 0.5467], ["N", 0.3338, 0.5075, 0.5469], ["N", 0.4981, 0.8328, 0.5492], ["N", 0.4908, 0.3265, 0.5471], ["N", 0.6688, 0.6623, 0.5473], ["N", 0.8249, 0.9946, 0.5467], ["N", 0.6661, 0.1749, 0.5495], ["N", 0.8328, 0.4986, 0.5497], ["N", 0.9996, 0.8399, 0.5474], ["N", 0.0048, 0.3313, 0.5477], ["Ga", 0.1659, 0.6635, 0.5082], ["Ga", 0.3372, 0.0031, 0.508], ["Ga", 0.1669, 0.1671, 0.5084], ["Ga", 0.3318, 0.5009, 0.5077], ["Ga", 0.4994, 0.8333, 0.5096], ["Ga", 0.4992, 0.3308, 0.5079], ["Ga", 0.6684, 0.6675, 0.5078], ["Ga", 0.8324, 0.9976, 0.5073], ["Ga", 0.6639, 0.1679, 0.5087], ["Ga", 0.8331, 0.4992, 0.5098], ["Ga", 0.9975, 0.834, 0.5076], ["Ga", 0.003, 0.3352, 0.508], ["N", 0.0, 0.5, 0.4959], ["N", 0.1667, 0.8333, 0.4959], ["N", 0.0, 0.0, 0.4959], ["N", 0.1667, 0.3333, 0.4959], ["N", 0.3333, 0.6667, 0.4959], ["N", 0.3333, 0.1667, 0.4959], ["N", 0.5, 0.5, 0.4959], ["N", 0.6667, 0.8333, 0.4959], ["N", 0.5, 0.0, 0.4959], ["N", 0.6667, 0.3333, 0.4959], ["N", 0.8333, 0.6667, 0.4959], ["N", 0.8333, 0.1667, 0.4959], ["Ga", 0.0, 0.5, 0.4568], ["Ga", 0.1667, 0.8333, 0.4568], ["Ga", 0.0, 0.0, 0.4568], ["Ga", 0.1667, 0.3333, 0.4568], ["Ga", 0.3333, 0.6667, 0.4568], ["Ga", 0.3333, 0.1667, 0.4568], ["Ga", 0.5, 0.5, 0.4568], ["Ga", 0.6667, 0.8333, 0.4568], ["Ga", 0.5, 0.0, 0.4568], ["Ga", 0.6667, 0.3333, 0.4568], ["Ga", 0.8333, 0.6667, 0.4568], ["Ga", 0.8333, 0.1667, 0.4568], ["N", 0.1667, 0.6667, 0.444], ["N", 0.3333, 1.0, 0.444], ["N", 0.1667, 0.1667, 0.444], ["N", 0.3333, 0.5, 0.444], ["N", 0.5, 0.8333, 0.444], ["N", 0.5, 0.3333, 0.444], ["N", 0.6667, 0.6667, 0.444], ["N", 0.8333, 1.0, 0.444], ["N", 0.6667, 0.1667, 0.444], ["N", 0.8333, 0.5, 0.444], ["N", 0.0, 0.8333, 0.444], ["N", 1.0, 0.3333, 0.444], ["Ga", 0.1667, 0.6667, 0.4049], ["Ga", 0.3333, 1.0, 0.4049], ["Ga", 0.1667, 0.1667, 0.4049], ["Ga", 0.3333, 0.5, 0.4049], ["Ga", 0.5, 0.8333, 0.4049], ["Ga", 0.5, 0.3333, 0.4049], ["Ga", 0.6667, 0.6667, 0.4049], ["Ga", 0.8333, 1.0, 0.4049], ["Ga", 0.6667, 0.1667, 0.4049], ["Ga", 0.8333, 0.5, 0.4049], ["Ga", 0.0, 0.8333, 0.4049], ["Ga", 1.0, 0.3333, 0.4049], ["N", 0.0, 0.5, 0.3921], ["N", 0.1667, 0.8333, 0.3921], ["N", 0.0, 0.0, 0.3921], ["N", 0.1667, 0.3333, 0.3921], ["N", 0.3333, 0.6667, 0.3921], ["N", 0.3333, 0.1667, 0.3921], ["N", 0.5, 0.5, 0.3921], ["N", 0.6667, 0.8333, 0.3921], ["N", 0.5, 0.0, 0.3921], ["N", 0.6667, 0.3333, 0.3921], ["N", 0.8333, 0.6667, 0.3921], ["N", 0.8333, 0.1667, 0.3921], ["Ga", 0.0, 0.5, 0.353], ["Ga", 0.1667, 0.8333, 0.353], ["Ga", 0.0, 0.0, 0.353], ["Ga", 0.1667, 0.3333, 0.353], ["Ga", 0.3333, 0.6667, 0.353], ["Ga", 0.3333, 0.1667, 0.353], ["Ga", 0.5, 0.5, 0.353], ["Ga", 0.6667, 0.8333, 0.353], ["Ga", 0.5, 0.0, 0.353], ["Ga", 0.6667, 0.3333, 0.353], ["Ga", 0.8333, 0.6667, 0.353], ["Ga", 0.8333, 0.1667, 0.353], ["N", 0.1667, 0.6667, 0.3402], ["N", 0.3333, 1.0, 0.3402], ["N", 0.1667, 0.1667, 0.3402], ["N", 0.3333, 0.5, 0.3402], ["N", 0.5, 0.8333, 0.3402], ["N", 0.5, 0.3333, 0.3402], ["N", 0.6667, 0.6667, 0.3402], ["N", 0.8333, 1.0, 0.3402], ["N", 0.6667, 0.1667, 0.3402], ["N", 0.8333, 0.5, 0.3402], ["N", 0.0, 0.8333, 0.3402], ["N", 1.0, 0.3333, 0.3402], ["H", 0.3333, 1.0, 0.3198], ["H", 0.1667, 0.1667, 0.3198], ["H", 0.3333, 0.5, 0.3198], ["H", 0.5, 0.8333, 0.3198], ["H", 0.6667, 0.6667, 0.3198], ["H", 0.6667, 0.1667, 0.3198], ["H", 0.8333, 0.5, 0.3198], ["H", 0.0, 0.8333, 0.3198], ["H", 1.0, 0.3333, 0.3198], ["Ga", 0.0015, 0.497, 0.0003], ["Ga", 0.165, 0.8357, 0.9999], ["Ga", 0.0027, 0.0014, 0.9991], ["Ga", 0.1635, 0.325, 0.9969], ["Ga", 0.3321, 0.665, 0.0069], ["Ga", 0.3419, 0.1662, 0.0016], ["Ga", 0.4963, 0.4969, 0.0006], ["Ga", 0.6702, 0.8307, 0.9984], ["Ga", 0.4939, 0.9964, 1.0], ["Ga", 0.6768, 0.3476, 0.0022], ["Ga", 0.8377, 0.6698, 0.0025], ["Ga", 0.8182, 0.1615, 0.9964], ["N", 0.1662, 0.6676, 0.0127], ["N", 0.3315, 0.9963, 0.0137], ["N", 0.1718, 0.1663, 0.012], ["N", 0.3278, 0.4949, 0.0121], ["N", 0.5027, 0.8324, 0.0116], ["N", 0.5027, 0.3367, 0.014], ["N", 0.6634, 0.664, 0.0127], ["N", 0.8314, 0.0014, 0.0111], ["N", 0.6596, 0.1669, 0.0124], ["N", 0.8448, 0.5075, 0.0149], ["N", 0.0026, 0.8372, 0.0138], ["N", 0.9955, 0.3249, 0.0111], ["Ga", 0.1644, 0.6668, 0.0526], ["Ga", 0.333, 0.9995, 0.0524], ["Ga", 0.167, 0.1664, 0.0514], ["Ga", 0.3322, 0.4968, 0.0524], ["Ga", 0.5027, 0.8354, 0.0523], ["Ga", 0.5004, 0.3336, 0.0526], ["Ga", 0.6662, 0.6666, 0.0519], ["Ga", 0.8337, 0.0011, 0.0508], ["Ga", 0.6667, 0.1669, 0.0516], ["Ga", 0.835, 0.501, 0.0531], ["Ga", 0.0008, 0.8347, 0.0523], ["Ga", 0.999, 0.3311, 0.0508], ["N", 0.0, 0.5, 0.0647], ["N", 0.1667, 0.8333, 0.0647], ["N", 0.0, 0.0, 0.0647], ["N", 0.1667, 0.3333, 0.0647], ["N", 0.3333, 0.6667, 0.0647], ["N", 0.3333, 0.1667, 0.0647], ["N", 0.5, 0.5, 0.0647], ["N", 0.6667, 0.8333, 0.0647], ["N", 0.5, 0.0, 0.0647], ["N", 0.6667, 0.3333, 0.0647], ["N", 0.8333, 0.6667, 0.0647], ["N", 0.8333, 0.1667, 0.0647], ["Ga", 0.0, 0.5, 0.1038], ["Ga", 0.1667, 0.8333, 0.1038], ["Ga", 0.0, 0.0, 0.1038], ["Ga", 0.1667, 0.3333, 0.1038], ["Ga", 0.3333, 0.6667, 0.1038], ["Ga", 0.3333, 0.1667, 0.1038], ["Ga", 0.5, 0.5, 0.1038], ["Ga", 0.6667, 0.8333, 0.1038], ["Ga", 0.5, 0.0, 0.1038], ["Ga", 0.6667, 0.3333, 0.1038], ["Ga", 0.8333, 0.6667, 0.1038], ["Ga", 0.8333, 0.1667, 0.1038], ["N", 0.1667, 0.6667, 0.1166], ["N", 0.3333, 1.0, 0.1166], ["N", 0.1667, 0.1667, 0.1166], ["N", 0.3333, 0.5, 0.1166], ["N", 0.5, 0.8333, 0.1166], ["N", 0.5, 0.3333, 0.1166], ["N", 0.6667, 0.6667, 0.1166], ["N", 0.8333, 1.0, 0.1166], ["N", 0.6667, 0.1667, 0.1166], ["N", 0.8333, 0.5, 0.1166], ["N", 0.0, 0.8333, 0.1166], ["N", 1.0, 0.3333, 0.1166], ["Ga", 0.1667, 0.6667, 0.1557], ["Ga", 0.3333, 1.0, 0.1557], ["Ga", 0.1667, 0.1667, 0.1557], ["Ga", 0.3333, 0.5, 0.1557], ["Ga", 0.5, 0.8333, 0.1557], ["Ga", 0.5, 0.3333, 0.1557], ["Ga", 0.6667, 0.6667, 0.1557], ["Ga", 0.8333, 1.0, 0.1557], ["Ga", 0.6667, 0.1667, 0.1557], ["Ga", 0.8333, 0.5, 0.1557], ["Ga", 0.0, 0.8333, 0.1557], ["Ga", 1.0, 0.3333, 0.1557], ["N", 0.0, 0.5, 0.1684], ["N", 0.1667, 0.8333, 0.1684], ["N", 0.0, 0.0, 0.1684], ["N", 0.1667, 0.3333, 0.1684], ["N", 0.3333, 0.6667, 0.1684], ["N", 0.3333, 0.1667, 0.1684], ["N", 0.5, 0.5, 0.1684], ["N", 0.6667, 0.8333, 0.1684], ["N", 0.5, 0.0, 0.1684], ["N", 0.6667, 0.3333, 0.1684], ["N", 0.8333, 0.6667, 0.1684], ["N", 0.8333, 0.1667, 0.1684], ["Ga", 0.0, 0.5, 0.2075], ["Ga", 0.1667, 0.8333, 0.2075], ["Ga", 0.0, 0.0, 0.2075], ["Ga", 0.1667, 0.3333, 0.2075], ["Ga", 0.3333, 0.6667, 0.2075], ["Ga", 0.3333, 0.1667, 0.2075], ["Ga", 0.5, 0.5, 0.2075], ["Ga", 0.6667, 0.8333, 0.2075], ["Ga", 0.5, 0.0, 0.2075], ["Ga", 0.6667, 0.3333, 0.2075], ["Ga", 0.8333, 0.6667, 0.2075], ["Ga", 0.8333, 0.1667, 0.2075], ["N", 0.1667, 0.6667, 0.2203], ["N", 0.3333, 1.0, 0.2203], ["N", 0.1667, 0.1667, 0.2203], ["N", 0.3333, 0.5, 0.2203], ["N", 0.5, 0.8333, 0.2203], ["N", 0.5, 0.3333, 0.2203], ["N", 0.6667, 0.6667, 0.2203], ["N", 0.8333, 1.0, 0.2203], ["N", 0.6667, 0.1667, 0.2203], ["N", 0.8333, 0.5, 0.2203], ["N", 0.0, 0.8333, 0.2203], ["N", 1.0, 0.3333, 0.2203], ["H", 0.3333, 1.0, 0.2407], ["H", 0.1667, 0.1667, 0.2407], ["H", 0.3333, 0.5, 0.2407], ["H", 0.5, 0.8333, 0.2407], ["H", 0.6667, 0.6667, 0.2407], ["H", 0.6667, 0.1667, 0.2407], ["H", 0.8333, 0.5, 0.2407], ["H", 0.0, 0.8333, 0.2407], ["H", 1.0, 0.3333, 0.2407], ["O", 0.9722, 0.0417, 0.5959], ["N", 0.2111, 0.5744, 0.7912], ["O", 0.3403, 0.53, 0.6486], ["O", 0.0496, 0.9327, 0.6358], ["O", 0.1375, 0.7588, 0.8106], ["N", 0.7819, 0.1754, 0.9579], ["Sr", 0.1323, 0.9822, 0.6821], ["Hf", 0.59, 0.2094, 0.9492], ["O", 0.0034, 0.4591, 0.5992], ["Hf", 0.853, 0.851, 0.6196], ["O", 0.2827, 0.1139, 0.5968], ["N", 0.7093, 0.3981, 0.9657], ["Hf", 0.1939, 0.1935, 0.8244], ["O", 0.3044, 0.2352, 0.6489], ["N", 0.1608, 0.3063, 0.9586], ["N", 0.5318, 0.1609, 0.7344], ["O", 0.6777, 0.8229, 0.9606], ["Hf", 0.662, 0.5228, 0.9453], ["O", 0.2995, 0.7748, 0.7471], ["Sr", 0.5242, 0.7518, 0.8375], ["Sr", 0.2397, 0.5191, 0.8987], ["O", 0.039, 0.6381, 0.7088], ["O", 0.8972, 0.3937, 0.7649], ["Hf", 0.3229, 0.2922, 0.9409], ["Sr", 0.0774, 0.8926, 0.7839], ["Hf", 0.5921, 0.0833, 0.8288], ["O", 0.477, 0.9916, 0.9627], ["Sr", 0.6113, 0.0784, 0.6907], ["O", 0.6683, 0.7915, 0.5965], ["O", 0.2216, 0.8059, 0.9088], ["Hf", 0.32, 0.9568, 0.733], ["O", 0.4786, 0.4809, 0.9624], ["O", 0.0784, 0.2832, 0.6431], ["Sr", 0.1193, 0.5205, 0.7429], ["O", 0.224, 0.0852, 0.8549], ["O", 0.6986, 0.2355, 0.653], ["O", 0.641, 0.1734, 0.7936], ["O", 0.3364, 0.9834, 0.7758], ["O", 0.1354, 0.1842, 0.6988], ["Sr", 0.8807, 0.4643, 0.674], ["Sr", 0.902, 0.1946, 0.7915], ["Hf", 0.7464, 0.3542, 0.7401], ["O", 0.0337, 0.0583, 0.8044], ["Sr", 0.6341, 0.9629, 0.9296], ["O", 0.1715, 0.8387, 0.9631], ["Sr", 0.446, 0.228, 0.8826], ["O", 0.2446, 0.0943, 0.9207], ["Hf", 0.4885, 0.2026, 0.7767], ["O", 0.7332, 0.0364, 0.8364], ["O", 0.4183, 0.8975, 0.8276], ["O", 0.0008, 0.9882, 0.9627], ["O", 0.956, 0.3938, 0.8285], ["O", 0.1761, 0.3334, 0.7978], ["Hf", 0.9281, 0.7117, 0.7247], ["Sr", 0.2181, 0.8333, 0.8562], ["O", 0.6148, 0.3729, 0.5983], ["O", 0.12, 0.9181, 0.7331], ["Sr", 0.192, 0.1962, 0.7539], ["Hf", 0.8478, 0.8546, 0.9409], ["O", 0.6245, 0.2136, 0.8573], ["Hf", 0.1603, 0.4674, 0.8291], ["O", 0.8698, 0.8103, 0.6983], ["Sr", 0.8636, 0.2475, 0.867], ["O", 0.7907, 0.672, 0.9185], ["O", 0.2504, 0.6197, 0.8567], ["O", 0.8804, 0.7096, 0.5972], ["O", 0.9081, 0.6876, 0.7631], ["Hf", 0.7367, 0.8548, 0.6766], ["O", 0.3935, 0.1753, 0.9648], ["Sr", 0.5368, 0.5063, 0.6266], ["O", 0.3099, 0.3537, 0.9048], ["Sr", 0.0952, 0.7347, 0.615], ["O", 0.503, 0.0832, 0.9155], ["N", 0.2273, 0.3521, 0.5976], ["O", 0.1149, 0.5959, 0.6475], ["Sr", 0.8952, 0.5341, 0.7991], ["N", 0.4111, 0.1954, 0.7352], ["O", 0.544, 0.8216, 0.6767], ["Hf", 0.1768, 0.4799, 0.6225], ["O", 0.3794, 0.4512, 0.7507], ["O", 0.7878, 0.9674, 0.6422], ["O", 0.303, 0.6649, 0.5993], ["O", 0.8334, 0.2958, 0.7092], ["O", 0.9998, 0.3579, 0.9084], ["Sr", 0.4913, 0.1741, 0.6263], ["O", 0.3943, 0.511, 0.826], ["Hf", 0.3692, 0.5305, 0.7875], ["Sr", 0.8335, 0.1888, 0.6233], ["O", 0.5364, 0.016, 0.6002], ["O", 0.8127, 0.0388, 0.696], ["O", 0.8385, 0.6865, 0.9661], ["O", 0.7402, 0.5033, 0.716], ["O", 0.4447, 0.4345, 0.6942], ["Hf", 0.9722, 0.2193, 0.7081], ["O", 0.5466, 0.3445, 0.9241], ["O", 0.3353, 0.937, 0.6936], ["O", 0.3473, 0.2194, 0.7989], ["O", 0.9927, 0.2121, 0.7458], ["N", 0.6235, 0.4031, 0.7648], ["Hf", 0.1607, 0.1696, 0.6186], ["O", 0.1173, 0.2872, 0.8519], ["O", 0.4832, 0.7439, 0.791], ["O", 0.0286, 0.494, 0.9633], ["O", 0.7255, 0.7089, 0.6475], ["Hf", 0.9844, 0.3135, 0.9468], ["Sr", 0.0875, 0.1232, 0.8907], ["Hf", 0.3044, 0.9623, 0.9349], ["O", 0.1412, 0.4234, 0.6974], ["Hf", 0.5169, 0.4164, 0.7307], ["O", 0.8494, 0.9775, 0.9115], ["Sr", 0.2775, 0.6861, 0.6855], ["Hf", 0.2632, 0.3585, 0.6759], ["Sr", 0.5153, 0.8196, 0.6261], ["Sr", 0.0035, 0.6512, 0.9353], ["Hf", 0.3172, 0.7899, 0.7899]]}, "structure_after_r2scan": {"lattice_angstrom": [[9.567, 5.524, 0.0], [-9.567, 5.524, 0.0], [0.0, 0.0, 50.055]], "sites_fractional": [["Ga", 0.0036, 0.4987, 0.5632], ["Ga", 0.1712, 0.8374, 0.5641], ["Ga", 0.9989, 0.0065, 0.5599], ["Ga", 0.1764, 0.3359, 0.5618], ["Ga", 0.3296, 0.6688, 0.5622], ["Ga", 0.326, 0.1596, 0.5612], ["Ga", 0.4964, 0.4961, 0.5529], ["Ga", 0.6603, 0.8252, 0.5609], ["Ga", 0.5035, 0.0043, 0.5642], ["Ga", 0.6626, 0.3471, 0.5638], ["Ga", 0.8409, 0.6731, 0.5619], ["Ga", 0.8325, 0.1668, 0.5523], ["N", 0.164, 0.6592, 0.5474], ["N", 0.3433, 0.0049, 0.5478], ["N", 0.1659, 0.1677, 0.5468], ["N", 0.3348, 0.5059, 0.5468], ["N", 0.4995, 0.8355, 0.5492], ["N", 0.4937, 0.3278, 0.5469], ["N", 0.6675, 0.6633, 0.5476], ["N", 0.8245, 0.9958, 0.5473], ["N", 0.6697, 0.1778, 0.5496], ["N", 0.8359, 0.5022, 0.5497], ["N", 0.9973, 0.8407, 0.5473], ["N", 0.0033, 0.3307, 0.5484], ["Ga", 0.1663, 0.6665, 0.5092], ["Ga", 0.3338, 0.9996, 0.5094], ["Ga", 0.1672, 0.1667, 0.5086], ["Ga", 0.3317, 0.5016, 0.508], ["Ga", 0.4986, 0.8335, 0.5098], ["Ga", 0.4987, 0.33, 0.5081], ["Ga", 0.6692, 0.6679, 0.5082], ["Ga", 0.8327, 0.9972, 0.5079], ["Ga", 0.663, 0.1677, 0.5091], ["Ga", 0.8343, 0.5008, 0.51], ["Ga", 0.0009, 0.8342, 0.509], ["Ga", 0.0035, 0.3365, 0.5086], ["N", 0.0, 0.5, 0.4959], ["N", 0.1667, 0.8333, 0.4959], ["N", 0.0, 0.0, 0.4959], ["N", 0.1667, 0.3333, 0.4959], ["N", 0.3333, 0.6667, 0.4959], ["N", 0.3333, 0.1667, 0.4959], ["N", 0.5, 0.5, 0.4959], ["N", 0.6667, 0.8333, 0.4959], ["N", 0.5, 0.0, 0.4959], ["N", 0.6667, 0.3333, 0.4959], ["N", 0.8333, 0.6667, 0.4959], ["N", 0.8333, 0.1667, 0.4959], ["Ga", 0.0, 0.5, 0.4568], ["Ga", 0.1667, 0.8333, 0.4568], ["Ga", 0.0, 0.0, 0.4568], ["Ga", 0.1667, 0.3333, 0.4568], ["Ga", 0.3333, 0.6667, 0.4568], ["Ga", 0.3333, 0.1667, 0.4568], ["Ga", 0.5, 0.5, 0.4568], ["Ga", 0.6667, 0.8333, 0.4568], ["Ga", 0.5, 0.0, 0.4568], ["Ga", 0.6667, 0.3333, 0.4568], ["Ga", 0.8333, 0.6667, 0.4568], ["Ga", 0.8333, 0.1667, 0.4568], ["N", 0.1667, 0.6667, 0.444], ["N", 0.3333, 1.0, 0.444], ["N", 0.1667, 0.1667, 0.444], ["N", 0.3333, 0.5, 0.444], ["N", 0.5, 0.8333, 0.444], ["N", 0.5, 0.3333, 0.444], ["N", 0.6667, 0.6667, 0.444], ["N", 0.8333, 1.0, 0.444], ["N", 0.6667, 0.1667, 0.444], ["N", 0.8333, 0.5, 0.444], ["N", 0.0, 0.8333, 0.444], ["N", 1.0, 0.3333, 0.444], ["Ga", 0.1667, 0.6667, 0.4049], ["Ga", 0.3333, 1.0, 0.4049], ["Ga", 0.1667, 0.1667, 0.4049], ["Ga", 0.3333, 0.5, 0.4049], ["Ga", 0.5, 0.8333, 0.4049], ["Ga", 0.5, 0.3333, 0.4049], ["Ga", 0.6667, 0.6667, 0.4049], ["Ga", 0.8333, 1.0, 0.4049], ["Ga", 0.6667, 0.1667, 0.4049], ["Ga", 0.8333, 0.5, 0.4049], ["Ga", 0.0, 0.8333, 0.4049], ["Ga", 1.0, 0.3333, 0.4049], ["N", 0.0, 0.5, 0.3921], ["N", 0.1667, 0.8333, 0.3921], ["N", 0.0, 0.0, 0.3921], ["N", 0.1667, 0.3333, 0.3921], ["N", 0.3333, 0.6667, 0.3921], ["N", 0.3333, 0.1667, 0.3921], ["N", 0.5, 0.5, 0.3921], ["N", 0.6667, 0.8333, 0.3921], ["N", 0.5, 0.0, 0.3921], ["N", 0.6667, 0.3333, 0.3921], ["N", 0.8333, 0.6667, 0.3921], ["N", 0.8333, 0.1667, 0.3921], ["Ga", 0.0, 0.5, 0.353], ["Ga", 0.1667, 0.8333, 0.353], ["Ga", 0.0, 0.0, 0.353], ["Ga", 0.1667, 0.3333, 0.353], ["Ga", 0.3333, 0.6667, 0.353], ["Ga", 0.3333, 0.1667, 0.353], ["Ga", 0.5, 0.5, 0.353], ["Ga", 0.6667, 0.8333, 0.353], ["Ga", 0.5, 0.0, 0.353], ["Ga", 0.6667, 0.3333, 0.353], ["Ga", 0.8333, 0.6667, 0.353], ["Ga", 0.8333, 0.1667, 0.353], ["N", 0.1667, 0.6667, 0.3402], ["N", 0.3333, 1.0, 0.3402], ["N", 0.1667, 0.1667, 0.3402], ["N", 0.3333, 0.5, 0.3402], ["N", 0.5, 0.8333, 0.3402], ["N", 0.5, 0.3333, 0.3402], ["N", 0.6667, 0.6667, 0.3402], ["N", 0.8333, 1.0, 0.3402], ["N", 0.6667, 0.1667, 0.3402], ["N", 0.8333, 0.5, 0.3402], ["N", 0.0, 0.8333, 0.3402], ["N", 1.0, 0.3333, 0.3402], ["H", 0.3333, 1.0, 0.3198], ["H", 0.1667, 0.1667, 0.3198], ["H", 0.3333, 0.5, 0.3198], ["H", 0.5, 0.8333, 0.3198], ["H", 0.6667, 0.6667, 0.3198], ["H", 0.6667, 0.1667, 0.3198], ["H", 0.8333, 0.5, 0.3198], ["H", 0.0, 0.8333, 0.3198], ["H", 1.0, 0.3333, 0.3198], ["Ga", 0.0015, 0.498, 0.0008], ["Ga", 0.1653, 0.8346, 0.9996], ["Ga", 0.0033, 0.0006, 0.9993], ["Ga", 0.1633, 0.3251, 0.9971], ["Ga", 0.3323, 0.665, 0.0038], ["Ga", 0.3424, 0.1659, 0.0013], ["Ga", 0.4965, 0.4965, 0.0002], ["Ga", 0.6703, 0.8308, 0.9982], ["Ga", 0.4944, 0.9961, 0.9999], ["Ga", 0.6758, 0.3468, 0.0027], ["Ga", 0.838, 0.6689, 0.0021], ["Ga", 0.8187, 0.1621, 0.996], ["N", 0.1675, 0.6677, 0.0129], ["N", 0.3318, 0.9961, 0.0136], ["N", 0.1725, 0.1662, 0.0121], ["N", 0.3287, 0.4955, 0.012], ["N", 0.5031, 0.8322, 0.0116], ["N", 0.5018, 0.3363, 0.0142], ["N", 0.664, 0.6638, 0.0125], ["N", 0.8323, 0.0016, 0.0111], ["N", 0.6604, 0.1665, 0.0125], ["N", 0.8444, 0.5074, 0.0151], ["N", 0.0029, 0.8361, 0.0138], ["N", 0.9957, 0.3255, 0.0113], ["Ga", 0.1655, 0.667, 0.0522], ["Ga", 0.333, 0.9995, 0.0521], ["Ga", 0.1672, 0.1665, 0.0513], ["Ga", 0.3322, 0.4978, 0.0519], ["Ga", 0.5019, 0.8344, 0.0519], ["Ga", 0.5, 0.3337, 0.0525], ["Ga", 0.6661, 0.6665, 0.0517], ["Ga", 0.8335, 0.0011, 0.0507], ["Ga", 0.6666, 0.1664, 0.0515], ["Ga", 0.8352, 0.5013, 0.0531], ["Ga", 0.0009, 0.8344, 0.0521], ["Ga", 0.9988, 0.3309, 0.0508], ["N", 0.0, 0.5, 0.0647], ["N", 0.1667, 0.8333, 0.0647], ["N", 0.0, 0.0, 0.0647], ["N", 0.1667, 0.3333, 0.0647], ["N", 0.3333, 0.6667, 0.0647], ["N", 0.3333, 0.1667, 0.0647], ["N", 0.5, 0.5, 0.0647], ["N", 0.6667, 0.8333, 0.0647], ["N", 0.5, 0.0, 0.0647], ["N", 0.6667, 0.3333, 0.0647], ["N", 0.8333, 0.6667, 0.0647], ["N", 0.8333, 0.1667, 0.0647], ["Ga", 0.0, 0.5, 0.1038], ["Ga", 0.1667, 0.8333, 0.1038], ["Ga", 0.0, 0.0, 0.1038], ["Ga", 0.1667, 0.3333, 0.1038], ["Ga", 0.3333, 0.6667, 0.1038], ["Ga", 0.3333, 0.1667, 0.1038], ["Ga", 0.5, 0.5, 0.1038], ["Ga", 0.6667, 0.8333, 0.1038], ["Ga", 0.5, 0.0, 0.1038], ["Ga", 0.6667, 0.3333, 0.1038], ["Ga", 0.8333, 0.6667, 0.1038], ["Ga", 0.8333, 0.1667, 0.1038], ["N", 0.1667, 0.6667, 0.1166], ["N", 0.3333, 1.0, 0.1166], ["N", 0.1667, 0.1667, 0.1166], ["N", 0.3333, 0.5, 0.1166], ["N", 0.5, 0.8333, 0.1166], ["N", 0.5, 0.3333, 0.1166], ["N", 0.6667, 0.6667, 0.1166], ["N", 0.8333, 1.0, 0.1166], ["N", 0.6667, 0.1667, 0.1166], ["N", 0.8333, 0.5, 0.1166], ["N", 0.0, 0.8333, 0.1166], ["N", 1.0, 0.3333, 0.1166], ["Ga", 0.1667, 0.6667, 0.1557], ["Ga", 0.3333, 1.0, 0.1557], ["Ga", 0.1667, 0.1667, 0.1557], ["Ga", 0.3333, 0.5, 0.1557], ["Ga", 0.5, 0.8333, 0.1557], ["Ga", 0.5, 0.3333, 0.1557], ["Ga", 0.6667, 0.6667, 0.1557], ["Ga", 0.8333, 1.0, 0.1557], ["Ga", 0.6667, 0.1667, 0.1557], ["Ga", 0.8333, 0.5, 0.1557], ["Ga", 0.0, 0.8333, 0.1557], ["Ga", 1.0, 0.3333, 0.1557], ["N", 0.0, 0.5, 0.1684], ["N", 0.1667, 0.8333, 0.1684], ["N", 0.0, 0.0, 0.1684], ["N", 0.1667, 0.3333, 0.1684], ["N", 0.3333, 0.6667, 0.1684], ["N", 0.3333, 0.1667, 0.1684], ["N", 0.5, 0.5, 0.1684], ["N", 0.6667, 0.8333, 0.1684], ["N", 0.5, 0.0, 0.1684], ["N", 0.6667, 0.3333, 0.1684], ["N", 0.8333, 0.6667, 0.1684], ["N", 0.8333, 0.1667, 0.1684], ["Ga", 0.0, 0.5, 0.2075], ["Ga", 0.1667, 0.8333, 0.2075], ["Ga", 0.0, 0.0, 0.2075], ["Ga", 0.1667, 0.3333, 0.2075], ["Ga", 0.3333, 0.6667, 0.2075], ["Ga", 0.3333, 0.1667, 0.2075], ["Ga", 0.5, 0.5, 0.2075], ["Ga", 0.6667, 0.8333, 0.2075], ["Ga", 0.5, 0.0, 0.2075], ["Ga", 0.6667, 0.3333, 0.2075], ["Ga", 0.8333, 0.6667, 0.2075], ["Ga", 0.8333, 0.1667, 0.2075], ["N", 0.1667, 0.6667, 0.2203], ["N", 0.3333, 1.0, 0.2203], ["N", 0.1667, 0.1667, 0.2203], ["N", 0.3333, 0.5, 0.2203], ["N", 0.5, 0.8333, 0.2203], ["N", 0.5, 0.3333, 0.2203], ["N", 0.6667, 0.6667, 0.2203], ["N", 0.8333, 1.0, 0.2203], ["N", 0.6667, 0.1667, 0.2203], ["N", 0.8333, 0.5, 0.2203], ["N", 0.0, 0.8333, 0.2203], ["N", 1.0, 0.3333, 0.2203], ["H", 0.3333, 1.0, 0.2407], ["H", 0.1667, 0.1667, 0.2407], ["H", 0.3333, 0.5, 0.2407], ["H", 0.5, 0.8333, 0.2407], ["H", 0.6667, 0.6667, 0.2407], ["H", 0.6667, 0.1667, 0.2407], ["H", 0.8333, 0.5, 0.2407], ["H", 0.0, 0.8333, 0.2407], ["H", 1.0, 0.3333, 0.2407], ["O", 0.9725, 0.0477, 0.5954], ["N", 0.2228, 0.5857, 0.7904], ["O", 0.35, 0.5329, 0.6485], ["O", 0.0453, 0.9392, 0.6362], ["O", 0.1462, 0.7679, 0.8101], ["N", 0.7841, 0.178, 0.9576], ["Sr", 0.1413, 0.994, 0.6818], ["Hf", 0.5951, 0.2094, 0.9488], ["O", 0.0088, 0.4692, 0.5996], ["Hf", 0.8512, 0.8632, 0.6194], ["O", 0.2936, 0.1344, 0.5974], ["N", 0.7036, 0.3958, 0.9667], ["Hf", 0.199, 0.2086, 0.8248], ["O", 0.2974, 0.2268, 0.6507], ["N", 0.1588, 0.3064, 0.9588], ["N", 0.5407, 0.1692, 0.7354], ["O", 0.6795, 0.8235, 0.9606], ["Hf", 0.6631, 0.5208, 0.9447], ["O", 0.3099, 0.7843, 0.7467], ["Sr", 0.5302, 0.7623, 0.8381], ["Sr", 0.2358, 0.5003, 0.8926], ["O", 0.0446, 0.6492, 0.7099], ["O", 0.9015, 0.4049, 0.7654], ["Hf", 0.3181, 0.2894, 0.9416], ["Sr", 0.0878, 0.9092, 0.7852], ["Hf", 0.5997, 0.0945, 0.8293], ["O", 0.4817, 0.9946, 0.9628], ["Sr", 0.6191, 0.0892, 0.691], ["O", 0.6623, 0.7955, 0.597], ["O", 0.216, 0.8149, 0.9081], ["Hf", 0.3281, 0.966, 0.7331], ["O", 0.4794, 0.4776, 0.9621], ["O", 0.085, 0.2897, 0.6441], ["Sr", 0.1235, 0.5256, 0.7435], ["O", 0.2293, 0.0981, 0.8553], ["O", 0.7068, 0.2494, 0.6539], ["O", 0.6484, 0.1827, 0.7943], ["O", 0.3443, 0.9916, 0.7759], ["O", 0.1425, 0.1922, 0.7002], ["Sr", 0.8962, 0.4734, 0.6755], ["Sr", 0.9083, 0.2058, 0.7909], ["Hf", 0.7512, 0.3614, 0.7404], ["O", 0.0335, 0.0676, 0.8076], ["Sr", 0.6357, 0.962, 0.9287], ["O", 0.1746, 0.8353, 0.963], ["Sr", 0.4492, 0.2318, 0.8824], ["O", 0.2397, 0.0947, 0.9215], ["Hf", 0.4933, 0.2113, 0.7773], ["O", 0.7395, 0.0489, 0.8387], ["O", 0.427, 0.91, 0.828], ["O", 0.0037, 0.9842, 0.9633], ["O", 0.9578, 0.4097, 0.828], ["O", 0.1785, 0.3459, 0.7994], ["Hf", 0.935, 0.7255, 0.7257], ["Sr", 0.2223, 0.8418, 0.855], ["O", 0.6208, 0.3801, 0.5975], ["O", 0.128, 0.9302, 0.7336], ["Sr", 0.1997, 0.2027, 0.751], ["Hf", 0.8507, 0.8536, 0.9412], ["O", 0.6301, 0.2276, 0.8572], ["Hf", 0.1611, 0.4829, 0.8273], ["O", 0.8719, 0.8189, 0.6996], ["Sr", 0.8691, 0.2676, 0.8665], ["O", 0.795, 0.6739, 0.918], ["O", 0.2611, 0.6363, 0.8549], ["O", 0.8559, 0.7052, 0.5983], ["O", 0.9111, 0.7067, 0.7642], ["Hf", 0.7408, 0.8637, 0.677], ["O", 0.3945, 0.1761, 0.9646], ["Sr", 0.5586, 0.5364, 0.6221], ["O", 0.3186, 0.3543, 0.9056], ["Sr", 0.0635, 0.724, 0.6191], ["O", 0.4997, 0.0792, 0.9152], ["N", 0.2204, 0.3521, 0.5976], ["O", 0.1266, 0.6001, 0.6488], ["Sr", 0.8719, 0.5354, 0.7982], ["N", 0.4218, 0.206, 0.7358], ["O", 0.549, 0.8297, 0.678], ["Hf", 0.1861, 0.4889, 0.6225], ["O", 0.3884, 0.4615, 0.7515], ["O", 0.784, 0.976, 0.6421], ["O", 0.3214, 0.6598, 0.5992], ["O", 0.8419, 0.3056, 0.7101], ["O", 0.9986, 0.3782, 0.9093], ["Sr", 0.4964, 0.1864, 0.6265], ["O", 0.4064, 0.521, 0.8264], ["Hf", 0.3809, 0.543, 0.788], ["Sr", 0.8396, 0.2018, 0.6242], ["O", 0.5503, 0.0317, 0.6], ["O", 0.8206, 0.0501, 0.6956], ["O", 0.8399, 0.683, 0.9658], ["O", 0.7453, 0.5128, 0.7174], ["O", 0.445, 0.4373, 0.6956], ["Hf", 0.9806, 0.229, 0.7081], ["O", 0.5657, 0.3468, 0.9228], ["O", 0.3432, 0.9479, 0.6938], ["O", 0.3423, 0.2197, 0.7984], ["O", 0.0031, 0.2276, 0.746], ["N", 0.6311, 0.4123, 0.7663], ["Hf", 0.1616, 0.1724, 0.619], ["O", 0.1276, 0.3112, 0.8542], ["O", 0.4927, 0.7551, 0.7914], ["O", 0.0244, 0.4943, 0.9641], ["O", 0.7327, 0.7216, 0.6482], ["Hf", 0.986, 0.3198, 0.9465], ["Sr", 0.0864, 0.1177, 0.8895], ["Hf", 0.3039, 0.9649, 0.9346], ["O", 0.1456, 0.4308, 0.6972], ["Hf", 0.5253, 0.4292, 0.7312], ["O", 0.8526, 0.9786, 0.9125], ["Sr", 0.2872, 0.6949, 0.6868], ["Hf", 0.2683, 0.3643, 0.6754], ["Sr", 0.5149, 0.833, 0.6266], ["Sr", 0.0085, 0.6494, 0.9335], ["Hf", 0.3267, 0.8008, 0.7895]]}, "definitions": "The barrier for holes is the channel's valence edge less the insulator's, and that for electrons is the insulator's conduction edge less the channel's. By our own rule, the glass's valence edge passes over one filled level for every 20 anions, which in oxides usually puts it 0.2 to 0.7 eV under the highest, and with nitrogen can put it further. Its conduction edge passes over up to as many empty levels that are spread over fewer than ten atoms.", "run_times": ["r²SCAN and HSE06 on the channel's crystal (4 atoms): 11 s on 16 vCPUs (Intel Xeon).", "melt, quench and vibrations of the glass with PET-MAD, 6 runs (102 atoms): 2,044 to 2,172 s each on 4 vCPUs (AMD EPYC).", "r²SCAN relaxation of the glass in the DFT code, 6 runs (102 atoms): 205 to 390 s each on 16 vCPUs (AMD EPYC, Intel Xeon).", "levels of the glass in the DFT code, once with HSE06 and twice with dielectric-dependent PBE0, 6 runs (102 atoms): 421 to 715 s each on 16 vCPUs (AMD EPYC).", "melt and quench of the insulator on the channel with PET-MAD, 10 runs (283 atoms): 630 to 1,562 s each on 16 vCPUs (AMD EPYC).", "r²SCAN relaxation of the stack in the DFT code, 10 runs (373 atoms): 557 to 1,647 s each on 16 vCPUs (Intel Xeon)."]}